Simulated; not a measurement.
{"formula": "CaNiGe2O6", "space_group": "C2/c", "property": "orbital make-up of the electronic states", "method": {"name": "r²SCAN+U (U = 2.4 eV on Ni), with Löwdin's projections of the states", "program": "our DFT code", "known_error": "In our tests on eleven compounds of Cr to Ni, VASP's U, which acts on other orbitals than our DFT code's, gave the d states 1 to 9 points more of the valence edge, in one made the lowest empty state another band's, and moved the d states' centre up by up to 0.4 eV and the anion's p down by up to 0.6 in the five where those were compared, while another choice of orbitals often changes a share by 10 to 60% of itself."}, "notes": ["Our DFT code projects the states on free atoms' orbitals, made orthogonal by Löwdin's method, and our own script averages over energy, so counts and shares are approximate.", "A shell's centre is the mean energy of the middle 80% of its filled states, over all its element's atoms, and its marks are the means around their 10% and 90% points. Its count includes its share of the bonds, so a formally empty shell has one too.", "What a shell has below the lowest energy that is counted, as in the 2s bands of N, O and F, is left out, so its count can be short.", "Energies are from the valence-band top, and states are counted down to −12 eV, or −17 for Ge 4s. A shell may have gaps between its marks, so its centre is a mean and needn't be a level. Weight in a distant band can pull a mark far out, and the centre too.", "The U lowers the filled states of the shell that it acts on and raises the empty ones, so these figures depend on its size.", "The shares of the highest filled and the lowest empty state are means over any states that are degenerate with them. Those within 0.3 eV can differ, since a flatter band nearby can outweigh that state.", "The empty d shell of Ca is projected on for the shares, and not for the counts.", "The d shell of Ca is wide enough to take in part of the neighbours' states, so its weight in the filled states can be too high.", "The remaining notes are on the crystal's structure and ground state.", "In our tests on oxides of divalent Mn or Ni, the gap in r²SCAN with a U was mostly too narrow, by up to 1.8 eV.", "r²SCAN+U can choose the wrong magnetic order, or give one to a crystal that really has none."], "caution": "Some of these results are doubtful; see the notes after them.", "structure": {"cell": {"a": 10.123, "b": 8.917, "c": 5.414, "beta": 105.36}, "sites": [["Ca", "4e", 0, 0.1973, 0.25], ["Ni", "4e", 0, 0.5877, 0.25], ["Ge", "8f", 0.2152, 0.0987, 0.7763], ["O", "8f", 0.108, 0.4098, 0.1328], ["O", "8f", 0.1371, 0.2645, 0.6587], ["O", "8f", 0.1402, 0.0299, 0.0183]], "relaxed_in": "r²SCAN+U (U = 2.4 eV on Ni)", "starting_structure": "a calculated one from the Materials Project"}, "values": {"filled_shells": {"Ni 3d": {"electrons_per_atom": 8.2, "centre_eV": -2.12, "lower_mark_eV": -4.8, "upper_mark_eV": -0.5}, "Ge 4s": {"electrons_per_atom": 0.5, "centre_eV": -7.67, "lower_mark_eV": -9.0, "upper_mark_eV": -4.7}, "Ge 4p": {"electrons_per_atom": 1.0, "centre_eV": -4.63, "lower_mark_eV": -6.4, "upper_mark_eV": -2.1}, "O 2p": {"electrons_per_atom": 5.1, "centre_eV": -2.92, "lower_mark_eV": -6.1, "upper_mark_eV": -0.8}}, "shares_within_0.3_eV_of_the_valence_band_top_percent": {"O 2p": 70, "Ni 3d": 25, "Ge 4p": 1, "Ca 3d": 1, "the rest": 2}, "shares_within_0.3_eV_of_the_conduction_band_bottom_percent": {"Ge 4s": 25, "O 2p": 15, "Ge 4p": 1, "the rest": 58}, "shares_of_the_highest_filled_state_percent": {"O 2p": 71, "Ni 3d": 25, "Ge 4p": 1, "Ca 3d": 1, "the rest": 2}, "shares_of_the_lowest_empty_state_percent": {"Ge 4s": 25, "O 2p": 12, "the rest": 63}}, "ground_state": {"method": "r²SCAN+U", "program": "our DFT code", "energy_above_hull_meV_per_atom": 6, "magnetic_order": "antiferromagnetic"}, "notes_on_the_results": {"notes": ["The rest of the states lies in shells that aren't named, such as most elements' outer s, or in no orbital, as between the atoms. At the conduction-band bottom it is so large that the named shells are a poor description. Most metals' empty p shells aren't projected on, so their neighbours' counts and shares take in part of that weight."]}, "run_times": {"this_property": ["Our DFT code, r²SCAN+U single point with density of states, 2 runs (40 atoms, 45 k-points, 462-point k-mesh for the density of states, spin-polarised): 4.1 to 4.4 min each on 16 vCPUs (AMD EPYC).", "Of these, the runs added for the analysis of the shells (methods run: r²SCAN+U) used 70 vCPU-minutes.", "Of these, the runs added for the analysis of the band edges (methods run: r²SCAN+U) used 66 vCPU-minutes.", "A calculation may also rest on runs that weren't added for it."]}}